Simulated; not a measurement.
{"film": "amorphous InGaZnO₄", "defect": "one added H", "method": "Plane-wave PAW DFT in VASP 6.6.1, with the potentials In_d, Ga_d_GW, Zn, O and H, at 450 eV, in a periodic amorphous cell of about 72 metal atoms, made self-consistent at the one k-point (¼, ¼, ¼). Each run begins with a rough one in PBEsol, which in a charged cell gives a BRMIX warning, as it starts from neutral atoms. Every run is a single point at a structure that r²SCAN relaxed in our DFT code, in a cell that a learned potential had quenched. A defect's structure is a minimum from a search about one site. It needn't be the lowest there, nor its charge the stable one. The cell has one defect for about 100 O, and a uniform background cancels any charge. Its O are matched to the perfect film's by the least movement, which also names any vacant site, and a distance from the defect is from the nearest of that site and its H. r²SCAN and LAK are meta-GGAs, and HSE06 is a screened hybrid. A quadrupole coupling, as NMR sees it, is C_Q = eQV_zz/h, where V_zz is the largest principal value in size of the electric field gradient at the nucleus, with the atoms at rest and no spin. η is that tensor's asymmetry, from 0 to 1, and near 1 the sign of C_Q means little. Q is 2.85783 for ²H, −25.58 for ¹⁷O, 772 for ¹¹⁵In, 107 for ⁷¹Ga and 122 for ⁶⁷Zn, in mb (Pyykkö, Mol. Phys. 116, 1328, 2018), the last good to 8%. The cores are frozen, so their polarisation is left out. The atoms described are any H, any hydroxyl's O, the nearest metal to any H on metal and, where electrons are trapped, the nearby metal or pair of metals whose spheres gain most s electrons in r²SCAN. Beside an H, those must also match the metals that hold the electrons in our DFT code. If that leaves no O or no metal, the most changed one is added, which is that within 4 Å whose 1s level the defect moves most, up or down. In, Ga and Zn count as bonded to O within 2.65, 2.35 and 2.5 Å, and to H within 2.45, 2.2 and 2.25, and H to O within 1.3.", "film's_making": "The film is modelled by 8 cubic, periodic and stoichiometric cells of 168 atoms, with no surface and no hydrogen of their own. A learned potential cooled each from a melt, at 10 K/ps from 1,900 to 700 K, at no pressure. r²SCAN relaxed the cells to zero pressure, though a cube keeps a shear stress of about 1 GPa, and aged them: it put a vacancy (neutral, and +2) or a proton at each O, or a hydride beside each metal atom, relaxed, undid that and relaxed again, and kept any form that was over 0.04 eV lower with no O–O or metal–metal bond. A wider search can still find lower ones. A sputtered or ALD film isn't made so, and its structure may differ.", "known_errors": "Against PySCF's r²SCAN with all electrons in 11 small molecules, the gradients at In, Ga and Zn were on average 10 to 12% too small with the usual potentials, and 2 to 4% with semicore ones, which free the next s and p shells. With either they were about 4% too small at O, and 3% too large at H. In four cells of amorphous InGaZnO₄, semicore potentials raised In's by 10%, Ga's by 9% and Zn's by 4%. No value here is corrected for that. In five defects' cells with the usual potentials, a cutoff of 600 eV or four k-points moved an element's in r²SCAN by under 1% on average. No larger cell was tried, and no second code has repeated a film.", "lab_check": "Against seven measured couplings of Zn, Ga and O in crystalline oxides and hydroxides, r²SCAN's median miss was 20%, which misses our bar of 15%, LAK's 20% and HSE06's 18%. r²SCAN's were 20 to 26% too small at three Ga, 43% at the one Zn, and up to 17% too large at three O. With semicore potentials, which we tried afterwards, its median miss was 18%. We found none at In or H, or in a film.", "series": "Quadrupole couplings: added H atoms in amorphous InGaZnO₄", "cell": {"name": "cell 3, site 99", "atoms_with_no_defect": "In24 Ga24 Zn24 O96", "side_Å": 12.92, "film's_density_g/cm³": 5.84}, "charge": "+1", "hydrogen_is": "a hydroxyl", "atoms_within_4_Å_of_the_defect_or_described_below,_by_their_numbers_in_this_cell,_xyz_in_Å": "H 168: 0.00 0.00 0.00; O 99: -0.75 0.61 0.17; O 141: 0.97 -1.57 -0.62; Ga 36: -0.34 -2.25 0.53; Zn 53: -2.05 0.18 -1.33; Zn 57: 1.23 -0.28 -2.15; O 85: -0.13 -1.36 2.12; In 2: 0.36 2.45 0.64; Zn 65: -0.82 0.41 2.58; O 75: -1.04 -0.77 -2.62; O 160: 0.97 1.47 2.36; O 74: 2.03 2.22 -0.58; O 154: 0.48 1.36 -2.92; In 10: 1.75 -0.82 2.74; O 112: -2.09 -2.65 0.09; O 79: 3.21 -0.16 -1.33; O 100: 3.26 -0.66 1.37; O 139: -2.50 2.09 -1.61; In 0: 3.04 -2.05 -0.32; O 76: -1.59 3.17 1.11; In 5: 3.72 1.12 0.24; O 82: -3.72 -0.72 -1.00", "nuclei": [{"nucleus": "²H of atom 168", "is": "a hydroxyl's H", "neighbours_(and_how_many_O_each_metal_has)": "nearest O at 0.977 and 1.94 Å; its O has Zn at 2.03 Å (4 O), In at 2.19 Å (5 O), Zn at 2.42 Å (5 O)", "C_Q_MHz": {"r²SCAN": 0.254, "LAK": 0.254, "HSE06": 0.256}, "η": {"r²SCAN": 0.06, "LAK": 0.06, "HSE06": 0.06}}, {"nucleus": "¹⁷O of atom 99", "is": "a hydroxyl's O", "neighbours_(and_how_many_O_each_metal_has)": "Zn at 2.03 Å (4 O), In at 2.19 Å (5 O), Zn at 2.42 Å (5 O); H at 0.977 Å", "from_the_defect_Å": 0.98, "in_the_perfect_film": "Zn at 1.93 Å (4 O), Zn at 2.04 Å (5 O), In at 2.12 Å (5 O)", "moved_from_there_Å": 0.29, "in_the_perfect_film_in_r²SCAN": {"C_Q_MHz": 4.27, "η": 0.56}, "C_Q_MHz": {"r²SCAN": -5.5, "LAK": -5.85, "HSE06": -5.53}, "η": {"r²SCAN": 0.81, "LAK": 0.71, "HSE06": 0.84}}, {"nucleus": "⁶⁷Zn of atom 53", "is": "the most changed metal within 4 Å", "neighbours": "O at 1.90, 1.93, 1.98 and 2.03 Å; nearest metal Ga at 2.99 Å", "from_the_defect_Å": 2.45, "in_the_perfect_film": "O at 1.91, 1.93, 1.96 and 2.03 Å; nearest metal Ga at 2.92 Å", "moved_from_there_Å": 0.16, "in_the_perfect_film_in_r²SCAN": {"C_Q_MHz": 17.1, "η": 0.76}, "C_Q_MHz": {"r²SCAN": 20.7, "LAK": 21.1, "HSE06": 20.9}, "η": {"r²SCAN": 0.34, "LAK": 0.34, "HSE06": 0.35}}], "other_atoms_within_4_Å": {"columns": "the atom (and its neighbours), its distance from the defect in Å, C_Q in MHz in the perfect film in r²SCAN, the same here in r²SCAN, LAK and HSE06, and η here in r²SCAN", "rows": ["O 141 (InGaZn) 1.94 5.02 5.04 4.72 5.25 0.55", "Ga 36 (4 O) 2.33 18.3 13.4 13.5 13.8 0.84", "Zn 57 (5 O) 2.49 -25.8 22.5 23.1 22.8 0.79", "O 85 (InGaZn) 2.52 4.53 5.23 4.91 5.37 0.60", "In 2 (5 O) 2.55 -162 186 185 197 0.63", "Zn 65 (5 O) 2.74 25.9 -15.1 -15.3 -15.6 0.54", "O 75 (InGaZn2) 2.92 3.48 2.70 2.54 2.87 0.65", "O 160 (In3Zn) 2.94 3.38 3.30 3.03 3.57 0.26", "O 74 (In4) 3.06 3.76 3.61 3.45 3.72 0.31", "O 154 (In2Zn2) 3.26 3.11 3.32 3.07 3.48 0.19", "In 10 (5 O) 3.36 233 230 229 244 0.71", "O 112 (InGa2) 3.37 5.51 5.43 5.00 5.65 0.74", "O 79 (In3Zn) 3.48 1.16 1.20 1.08 1.30 0.70", "O 100 (In3Zn) 3.60 1.97 2.01 1.87 2.17 0.22", "O 139 (InGaZn2) 3.63 -2.83 -2.82 -2.65 -2.94 0.40", "In 0 (5 O) 3.68 219 251 248 263 0.29", "O 76 (In2GaZn) 3.71 1.93 2.32 2.21 2.40 0.91", "In 5 (6 O) 3.90 220 215 213 225 0.47", "O 82 (Ga2Zn) 3.92 5.86 5.93 5.55 6.12 0.30"]}, "run_times": ["r²SCAN ground state, with core levels and field gradients, in VASP, 2 runs (168 to 169 atoms): 440 to 442 s each on 16 vCPUs (AMD EPYC, Intel Xeon).", "LAK ground state, with core levels and field gradients, in VASP (169 atoms): 2,858 s on 16 vCPUs (Intel Xeon).", "HSE06 ground state, with core levels and field gradients, in VASP (169 atoms): 3,400 s on 16 vCPUs (Intel Xeon)."]}